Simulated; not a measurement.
{"formula": "MgSiP2", "space_group": "Pna2_1", "property": "point defect", "of": {"defect": "C on P's site", "site": ["P", "4a", 0.0524, 0.6072, 0.3593]}, "method": {"name": "r²SCAN supercell at one k-point, searched from several starting structures in PBEsol, corrected for its size, and set against HSE06's band edges", "program": "VASP 6.6.1, with our DFT code for the band edges and the permittivity, and pydefect 0.10.1 for the correction", "known_error": "Twenty-four acceptors' levels were 0.26 eV from measured ones on average, and mostly too deep, and localised holes were up to 0.8 eV too deep; formation energies were 0.5 eV off for Schottky and Frenkel pairs, nearly all in halides, and a like calculation of neutral oxygen vacancies was 0.8 eV off."}, "notes": ["The remaining notes are on the crystal's structure and ground state.", "The gap in r²SCAN is typically 20 to 30% too narrow, by our tests."], "caution": "Some of these results are doubtful; see the notes after them.", "structure": {"cell": {"a": 6.574, "b": 8.04, "c": 6.349}, "sites": [["Mg", "4a", 0.0881, 0.1205, 0], ["Si", "4a", 0.0694, 0.626, 0.0038], ["P", "4a", 0.0524, 0.6072, 0.3593], ["P", "4a", 0.1029, 0.1458, 0.3997]], "relaxed_in": "r²SCAN", "starting_structure": "a calculated one from the Alexandria database"}, "values": {"host_band_gap_eV": 2.54, "stable_charges": [0, -1], "further_charges_may_be_stable": true, "transition_levels": [{"charges": "0/-1", "above_valence_band_eV": 0.35, "below_conduction_band_eV": 2.19}], "formation_energy_with_fermi_level_at_valence_band_top_eV": {"+1": 2.75, "0": 2.72, "-1": 3.07}, "formation_energy_with_fermi_level_in_mid_gap_eV": 1.8, "growth_for_these_energies": {"favours_the_defect": "most", "chemical_potentials_from_elements_at_0_K_eV": {"C": -0.12, "P": -0.19}, "in_equilibrium_with": ["solid Mg₃P₂ from the Materials Project", "solid MgP₄ from the Materials Project", "solid SiC from the Materials Project"]}, "unpaired_electrons": {"0": 1, "-1": 0}}, "ground_state": {"method": "r²SCAN", "program": "our DFT code", "energy_above_hull_meV_per_atom": 0, "magnetic_order": "none"}, "notes_on_the_results": {"notes": ["Charges from +3 to −1 were calculated, in a supercell of 64 atoms whose images lie 12.2 Å apart. There, at one mean-value k-point, away from Γ, VASP relaxed 17 defect structures with PBEsol, and then, with r²SCAN, the best at each charge that the defect held. A relaxation stops, often at its first step in the second functional, once it is predicted to gain under 4 meV more in the first or 8 meV in the second, and that gain is counted. One that runs out of steps may have up to 50 meV left. The size correction (after Kumagai and Oba) uses a static permittivity of 9.7 to 10.4 by axis. Of two sites it is on the one that is lowest at a charge of −1, by 0.11 eV in PBEsol. Its other charges were started only there, and on another site its levels may differ.", "Aligned by the mean electrostatic potential, HSE06's valence-band top lies 0.31 eV below r²SCAN's, and its conduction-band bottom 0.11 eV above r²SCAN's, whose gap is 2.13 eV with the supercell's settings. Unless it is said below, a deep level stays put while those edges move, so its depth changes by that edge's shift.", "At the level (0/−1) the hole is localised on a single C (one with 2 Mg and 2 Si neighbours), though it is at the point of spreading. Its energy is taken from the orbital that it empties, in the distorted cell with that orbital filled, since r²SCAN would spread it out, and moves with the valence-band top from r²SCAN to HSE06. In our tests holes that spread this far over their neighbours came out 0.2 to 0.3 eV too deep in a cell of the usual size. It isn't known whether the defect can turn positive, since no starting structure put a second hole into the first one's distortion.", "At a charge of −1, it has 2 Si at 1.84 Å and 2 Mg at 2.21 Å, where P had 2 Si at 2.24 to 2.27 Å and 2 Mg at 2.53 Å. At a charge of 0 the defect has the localised hole. 48% of its orbital is on one C, with 13% in all on two P nearby. The C's 2 bonds to Si, of 1.84 Å, lengthen by 0.05 Å, and its 2 bonds to Mg, of 2.21 Å, lengthen by between 0.10 and 0.18 Å.", "At a charge of +1 it or the atoms near it can rearrange, but the best such structure that was found misses being stable by 0.03 eV where it comes nearest: it has 2 Si at 1.90 to 1.95 Å, 1 P at 2.00 Å and 2 Mg at 2.29 to 2.37 Å, where P had 2 Si at 2.24 to 2.27 Å and 2 Mg at 2.53 Å, and lies 0.3 Å off the site, and one P atom has moved 1.5 Å towards the defect's site.", "The following capture's numbers are only for information, and aren't settled, since the carrier is loosely trapped, and in GaN such a one's emission came out 0.8 eV too low. At a charge of 0 the defect can capture an electron from the conduction-band bottom, which frees 2.19 eV. The atoms then move, by 1.8 amu^½ Å in mass-weighted distance, and give 0.41 eV to phonons, so the emission peaks at 1.78 eV. Of that relaxation, 0.06 eV is the correction for the cell's size, mostly for the ions' polarisation beyond it. The motion and its forces are only those within the cell. By the forces that set off that motion, the phonons' mean energy is 44 meV, and so the Huang–Rhys factor is 9.4. That makes the band 0.31 eV wide at half its height in the cold, and 0.38 eV at 300 K. The two states' parabolas cross 1.9 eV up, which is the classical barrier to capture without light. Any error in HSE06's gap passes into these energies.", "These further numbers aren't settled. A state at a charge of +2 isn't counted, since this method can't put a further, loosely held hole on the same footing as the trapped first one. If it is counted, then by r²SCAN's own states, at +3, +2, +1, 0 and −1, without the trapped one, (+2/−1) lies 0.17 eV above the valence-band top.", "Only the nearest neighbours are listed, so longer bonds may be left out. HSE06 often makes so wide a gap too narrow, by a few tenths of an eV or, in the widest, by over 2 eV, so levels may lie further from one edge or both than is given, and one just inside the true gap may be missed. The edges' error also passes into the formation energies of charged states, and of those with a shallow or localised carrier.", "Another form of this crystal is 2 meV per atom lower, so this one may be unstable to a distortion that this supercell can't hold."]}, "run_times": {"this_property": ["Our DFT code, r²SCAN single point (16 atoms, 36 k-points): 12 s on 4 vCPUs (AMD EPYC).", "Our DFT code, HSE06 single point with band energies (16 atoms, 36 k-points, bands at 6 k-points): 2.0 min on 16 vCPUs (AMD EPYC).", "Our DFT code, r²SCAN single point with band energies (16 atoms, 64 k-points, bands at 4 k-points): 15 s on 4 vCPUs (AMD EPYC).", "Our DFT code, r²SCAN DFPT Γ-point phonons, permittivity and Born charges with their ground state (16 atoms, 48 k-points, 180-point k-mesh for the density and further k-points of its own for the field's response): 90 s on 16 vCPUs (AMD EPYC).", "pydefect, finite-size charge corrections, 21 runs: 2 to 3 s each on 4 vCPUs, summing to 43 s.", "Its runs, timed or not, include those on the perfect crystal, and any on an element, but not those behind its hull of competing phases."]}}